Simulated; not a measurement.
{"formula": "Nb4SnGeB2", "space_group": "P-6m2", "property": "relaxed structure and formation energy", "method": {"name": "r²SCAN", "program": "dft", "known_error": "On alloys and other crystals with few anions or none in our tests, it missed measured formation enthalpies by 0.05 eV per atom and volumes by 1.5% on average. Its competing phases and elements may have used any of our builds. Put on one zero, their energies agreed within 0.13 meV per atom in nine of ten, but about one magnetic run in fifty ended in another state."}, "notes": ["A learned potential took the relaxation's first steps, and DFT finished it. No distortion of lower symmetry was looked for, except any that an order of spins or orbitals brings, so the crystal may be unstable against one.", "The values with spin–orbit coupling rest on a further run, with no atom moved. All the others leave it out.", "The hull is built from a list of measured and predicted phases of these elements, in the same method. Most of those were relaxed by a learned potential and then loosely by DFT, which in a few left the potential's cell as it was.", "In our tests the cohesive energies of 22 transition metals missed by 0.4 eV per atom on average, and a compound carries its elements' errors in proportion.", "The states at the Fermi level are averaged over about 0.1 eV.", "A label such as Nb1 counts that element's sites, in the structure's order.", "Our list of phases has no other structure of this formula, so none was compared.", "r²SCAN puts grey tin, the reference for Sn, about 0.1 eV per atom too far below white tin, the metal (against the real difference in Mehl et al., arXiv:2010.07168). So a metal's formation energy can be about 0.1 eV too high for each Sn atom, as our fit to measured intermetallics also finds, with a wide scatter. That changes its energy above the hull only where elemental Sn is a competing phase."], "values": {"formation_energy_eV_per_atom": -0.528, "energy_above_hull_meV_per_atom": 102, "cohesive_energy_eV_per_atom": 6.18, "band_gap_eV": 0.0, "states_at_fermi_level_per_eV_per_atom": 0.53, "unenhanced_sommerfeld_coefficient_mJ_per_K2_per_mol_of_atoms": 1.24, "density_g_per_cm3": 7.74, "volume_Å3_per_atom": 15.67, "magnetic_order": "none", "formation_energy_with_spin_orbit_eV_per_atom": -0.529, "band_gap_with_spin_orbit_eV": 0.0, "states_at_fermi_level_with_spin_orbit_per_eV_per_atom": 0.53, "dimensions_of_bonding": 3, "is_polar": false, "nearest_neighbours_Å": {"Nb–B": 2.27, "Nb–Ge": 2.7, "Nb–Sn": 2.96}, "neighbours": {"Nb1": "3 B at 2.27 Å, 3 Ge at 2.70 Å and 9 Nb (3 at 3.11 and 6 at 3.31 Å)", "Nb2": "3 B at 2.27 Å, 3 Sn at 2.96 Å and 9 Nb (3 at 3.11 and 6 at 3.31 Å)", "Sn": "6 Nb at 2.96 Å and 6 Sn at 3.31 Å [anticuboctahedron]", "Ge": "6 Nb at 2.70 Å [trigonal prism]", "B": "6 Nb at 2.27 Å [BNb₆ octahedron, angles 87 to 94°]"}, "shortest_distances_of_other_pairs_Å": {"Ge–Ge": 3.31}, "lowest_mixture_of_other_formulas": [{"formula": "Nb5GeB2", "space_group": "I4/mcm", "share_of_atoms": 0.333, "formation_energy_eV_per_atom": -0.674, "structure_is_by_analogy": true}, {"formula": "NbB", "space_group": "Cmcm", "share_of_atoms": 0.306, "formation_energy_eV_per_atom": -0.851, "structure_is_from": "the Materials Project"}, {"formula": "Nb10Ge6B", "space_group": "P-31m", "share_of_atoms": 0.236, "formation_energy_eV_per_atom": -0.617, "structure_is_by_analogy": true}, {"formula": "Sn", "share_of_atoms": 0.125}], "energy_above_that_mixture_meV_per_atom": 102}, "structure": {"cell": {"a": 3.306, "c": 13.245}, "sites": [["Nb", "2g", 0, 0, 0.3558], ["Nb", "2h", "1/3", "2/3", 0.1704], ["Sn", "1a", 0, 0, 0], ["Ge", "1d", "1/3", "2/3", 0.5], ["B", "2i", "2/3", "1/3", 0.2626]], "relaxed_in": "r²SCAN", "before_relaxation": {"source": "a calculated one from the Open Quantum Materials Database", "space_group": "P-6m2", "cell": {"a": 3.291, "c": 13.513}, "sites": [["Nb", "2g", 0, 0, 0.3534], ["Nb", "2h", "1/3", "2/3", 0.1697], ["Sn", "1a", 0, 0, 0], ["Ge", "1d", "1/3", "2/3", 0.5], ["B", "2i", "2/3", "1/3", 0.2613]]}}, "notes_on_the_results": {"notes": ["The formation energy is relative to bcc Nb, grey Sn, diamond Ge and α-rhombohedral B.", "No lower state came from starting with parallel or opposed spins."]}, "run_times": {"relaxation_and_ground_state": ["The learned potential PET-MAD, first guess at the structure, which DFT may not use (8 atoms): 13 s on 4 vCPUs (AMD EPYC).", "r²SCAN single point, 11 runs (8 atoms): from 6 s (363 k-points, light settings) to 14 s (363 k-points, spin-polarised, light settings) on 4 vCPUs (AMD EPYC), summing to 1.9 min.", "r²SCAN single point, 2 runs (16 atoms, spin-polarised, light settings): 13 s (162 k-points) and 15 s (288 k-points) on 16 vCPUs (AMD EPYC).", "r²SCAN relaxation (8 atoms, 363 k-points, 6 steps): 15 s on 4 vCPUs (AMD EPYC).", "r²SCAN relaxation (8 atoms, 900 k-points, 5 steps): 15 s on 16 vCPUs (AMD EPYC).", "r²SCAN single point with band energies (8 atoms, 432 k-points, bands at 150 k-points): 25 s on 4 vCPUs (AMD EPYC).", "r²SCAN single point with density of states (8 atoms, 243 k-points, 1,944-point k-mesh for the density of states): 20 s on 4 vCPUs (AMD EPYC).", "r²SCAN+SOC single point with density of states (8 atoms, 243 k-points, 1,944-point k-mesh for the density of states): 20 s on 16 vCPUs (Intel Xeon).", "Together these used 29 vCPU-minutes."]}}